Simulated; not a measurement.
{"series": "On chlorides, heavier halides and chlorinated surfaces, a metal atom takes as many C₂H₅ as its valence", "what_changes": "the surface", "about": "These values are gathered from the members' own records, and the series may have further members that aren't given here. A pair of members is compared in the methods that have both. The methods disagree on it if two put it in opposite orders, each by more than any stated margin, and it's otherwise too close to tell if one is within that margin. Signs are counted likewise. A percentage is null where the mean size is within the margin. Agreement between methods doesn't show that they're right.", "quantities": [{"quantity": "the energy to take up the last ligand from its acid, in eV"}, {"quantity": "the energy for the atom to leave with its ligands, in eV"}, {"quantity": "the energy of the whole removal from this site, in eV"}, {"quantity": "the energy of the whole removal from the bulk crystal, in eV", "methods_and_checks": ["A model of a step in thermal atomic layer etching. Materials and reagents are varied systematically, so this pair needn't be a known or workable etch. Each value is the energy of its equation's right side less the left, so a large positive one is a very unfavourable step. What isn't in square brackets is a gas. Each gas is the one written molecule, though some would condense or form dimers, as those of Al and Ga do strongly. Plane-wave PAW DFT, with no zero-point terms. Learned potentials proposed the structures, r²SCAN+rVV10 converged them, and any other method is a single point on those. RPBE has no dispersion term, so can put a state that dispersion binds, as it does a large adsorbed molecule, far too high. This sort missed our check against the temperatures at which chlorosilanes and TiCl₄ begin to etch fluoride powders, which tests only an order. Over 17 cases, the energy of an atom's whole removal from one flat face in r²SCAN+rVV10 put 28 of 38 like pairs (74%) in the measured order, where the mark was 75% and chance gives 50%. Those cases rest on seven slabs, and no other ligand or sort of surface was tested. With two or more ligands on the atom, one search alone can miss a far lower form. "], "members": [{"member": "AgCl(100)", "note": "[Ag's share of the crystal] + C₂H₆ → Ag(C₂H₅) + HCl. It doesn't depend on the face. Its own record lists a doubt.", "r²SCAN+rVV10": 4.02, "HSE06-D3(BJ)": 4.01, "rev-vdW-DF2": 3.34, "RPBE": 2.45, "ωB97M-V": 4.1}, {"member": "CoCl₂(10-14)", "note": "[Co's share of the crystal] + 2 C₂H₆ → Co(C₂H₅)₂ + 2 HCl. In r²SCAN+rVV10 another spin of Co(C₂H₅)₂ lies within 0.3 eV, which the other methods didn't calculate and may prefer. The Co ion's spin changes, on which methods differ much. It doesn't depend on the face. Its own record lists a doubt.", "r²SCAN+rVV10": 6.1, "HSE06-D3(BJ)": 6.59, "rev-vdW-DF2": 5.11, "RPBE": 4.36, "ωB97M-V": 6.68}, {"member": "CoCl₂(10-14) with one added CoCl₂ unit", "note": "[Co's share of the crystal] + 2 C₂H₆ → Co(C₂H₅)₂ + 2 HCl. In r²SCAN+rVV10 another spin of Co(C₂H₅)₂ lies within 0.3 eV, which the other methods didn't calculate and may prefer. The Co ion's spin changes, on which methods differ much. It doesn't depend on the face.", "r²SCAN+rVV10": 6.1, "HSE06-D3(BJ)": 6.59, "rev-vdW-DF2": 5.11, "RPBE": 4.36, "ωB97M-V": 6.68}, {"member": "CuCl(110)", "note": "[Cu's share of the crystal] + C₂H₆ → Cu(C₂H₅) + HCl. It doesn't depend on the face. Its own record lists a doubt.", "r²SCAN+rVV10": 4.08, "HSE06-D3(BJ)": 4.14, "rev-vdW-DF2": 3.46, "RPBE": 2.67, "ωB97M-V": 3.99}, {"member": "CuCl₂(001)", "note": "[Cu's share of the crystal] + 2 C₂H₆ → Cu(C₂H₅)₂ + 2 HCl. It doesn't depend on the face. Its own record lists a doubt.", "r²SCAN+rVV10": 5.07, "HSE06-D3(BJ)": 5.18, "rev-vdW-DF2": 4.38, "RPBE": 3.48}, {"member": "LaCl₃(10-10)", "note": "[La's share of the crystal] + 3 C₂H₆ → La(C₂H₅)₃ + 3 HCl. It doesn't depend on the face.", "r²SCAN+rVV10": 11.68, "HSE06-D3(BJ)": 11.74, "rev-vdW-DF2": 11.11, "RPBE": 9.64, "ωB97M-V": 12.02}, {"member": "MgCl₂(10-14)", "note": "[Mg's share of the crystal] + 2 C₂H₆ → Mg(C₂H₅)₂ + 2 HCl. It doesn't depend on the face.", "r²SCAN+rVV10": 7.75, "HSE06-D3(BJ)": 7.66, "rev-vdW-DF2": 7.12, "RPBE": 6.25, "ωB97M-V": 7.59}, {"member": "MnCl₂(10-14)", "note": "[Mn's share of the crystal] + 2 C₂H₆ → Mn(C₂H₅)₂ + 2 HCl. It doesn't depend on the face.", "r²SCAN+rVV10": 7.0, "HSE06-D3(BJ)": 7.05, "rev-vdW-DF2": 6.37, "RPBE": 5.38, "ωB97M-V": 7.14}, {"member": "NiCl₂(10-14)", "note": "[Ni's share of the crystal] + 2 C₂H₆ → Ni(C₂H₅)₂ + 2 HCl. The Ni ion's spin changes, on which methods differ much. It doesn't depend on the face. Its own record lists a doubt.", "r²SCAN+rVV10": 5.59, "HSE06-D3(BJ)": 5.94, "rev-vdW-DF2": 4.41, "RPBE": 3.71, "ωB97M-V": 6.01}, {"member": "NiCl₂(10-14) with one added NiCl₂ unit", "note": "[Ni's share of the crystal] + 2 C₂H₆ → Ni(C₂H₅)₂ + 2 HCl. The Ni ion's spin changes, on which methods differ much. It doesn't depend on the face.", "r²SCAN+rVV10": 5.59, "HSE06-D3(BJ)": 5.94, "rev-vdW-DF2": 4.41, "RPBE": 3.71, "ωB97M-V": 6.01}, {"member": "α-PdCl₂(110)", "note": "[Pd's share of the crystal] + 2 C₂H₆ → Pd(C₂H₅)₂ + 2 HCl. It doesn't depend on the face.", "r²SCAN+rVV10": 4.28, "HSE06-D3(BJ)": 4.34, "rev-vdW-DF2": 3.88, "RPBE": 2.95}, {"member": "δ-ZnCl₂(100)", "note": "[Zn's share of the crystal] + 2 C₂H₆ → Zn(C₂H₅)₂ + 2 HCl. It doesn't depend on the face.", "r²SCAN+rVV10": 4.96, "HSE06-D3(BJ)": 4.94, "rev-vdW-DF2": 4.42, "RPBE": 3.62, "ωB97M-V": 4.88}], "agreement": {"margin": 0.03, "all methods but RPBE": {"on_each_member's_sign": {"agree": 12, "disagree": 0}, "on_each_pair's_order": {"agree": 58, "disagree": 2, "too_close_to_tell": 6}}, "all methods": {"on_each_member's_sign": {"agree": 12, "disagree": 0}, "on_each_pair's_order": {"agree": 58, "disagree": 2, "too_close_to_tell": 6}}, "HSE06-D3(BJ) against r²SCAN+rVV10": {"on_each_member's_sign": {"agree": 12, "disagree": 0}, "on_each_pair's_order": {"agree": 64, "disagree": 0, "too_close_to_tell": 2}, "mean_difference": 0.158, "mean_absolute_difference_as_percent_of_the_mean_size": 3.0, "mean_absolute_difference_in_changes_between_members_as_percent_of_their_mean_size": 10.4}, "rev-vdW-DF2 against r²SCAN+rVV10": {"on_each_member's_sign": {"agree": 12, "disagree": 0}, "on_each_pair's_order": {"agree": 59, "disagree": 1, "too_close_to_tell": 6}, "mean_difference": -0.758, "mean_absolute_difference_as_percent_of_the_mean_size": 12.6, "mean_absolute_difference_in_changes_between_members_as_percent_of_their_mean_size": 13.3}, "ωB97M-V against r²SCAN+rVV10": {"on_each_member's_sign": {"agree": 10, "disagree": 0}, "on_each_pair's_order": {"agree": 42, "disagree": 1, "too_close_to_tell": 2}, "mean_difference": 0.223, "mean_absolute_difference_as_percent_of_the_mean_size": 4.6, "mean_absolute_difference_in_changes_between_members_as_percent_of_their_mean_size": 14.1}, "RPBE against r²SCAN+rVV10": {"on_each_member's_sign": {"agree": 12, "disagree": 0}, "on_each_pair's_order": {"agree": 63, "disagree": 1, "too_close_to_tell": 2}, "mean_difference": -1.64, "mean_absolute_difference_as_percent_of_the_mean_size": 27.2, "mean_absolute_difference_in_changes_between_members_as_percent_of_their_mean_size": 12.2}}}]}